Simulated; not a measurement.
{"formula": "PtBe12", "space_group": "I4/mmm", "property": "relaxed structure and formation energy", "method": {"name": "r²SCAN", "program": "dft", "known_error": "On alloys and other crystals with few anions or none in our tests, it missed measured formation enthalpies by 0.05 eV per atom and volumes by 1.5% on average. Its competing phases and elements may have used one too. Put on one zero, their energies agreed within 0.13 meV per atom in nine of ten, but about one magnetic run in fifty ended in another state."}, "notes": ["A learned potential took the relaxation's first steps, and DFT finished it. No distortion of lower symmetry was looked for, except any that an order of spins or orbitals brings, so the crystal may be unstable against one.", "The values with spin–orbit coupling rest on a further run, with no atom moved. All the others leave it out.", "The hull is built from a list of measured and predicted phases of these elements, in the same method. Most of those were relaxed by a learned potential and then loosely by DFT, which in a few left the potential's cell as it was.", "In our tests the cohesive energies of 22 transition metals missed by 0.4 eV per atom on average, and a compound carries its elements' errors in proportion.", "The states at the Fermi level are averaged over about 0.1 eV.", "A label such as Be1 counts that element's sites, in the structure's order.", "The formation energy is relative to fcc Pt and hcp Be.", "Our list of phases has no other structure of this formula, so none was compared."], "structure": {"cell": {"a": 7.23, "c": 4.178}, "sites": [["Pt", "2a", 0, 0, 0], ["Be", "8f", 0.25, 0.25, 0.25], ["Be", "8i", 0.3489, 0, 0], ["Be", "8j", 0.2759, 0.5, 0]], "relaxed_in": "r²SCAN", "before_relaxation": {"source": "a calculated one from the Materials Project", "space_group": "I4/mmm", "cell": {"a": 7.254, "c": 4.171}, "sites": [["Pt", "2a", 0, 0, 0], ["Be", "8f", 0.25, 0.25, 0.25], ["Be", "8i", 0.3483, 0, 0], ["Be", "8j", 0.2752, 0.5, 0]]}}, "values": {"formation_energy_eV_per_atom": -0.094, "energy_above_hull_meV_per_atom": 130, "cohesive_energy_eV_per_atom": 4.04, "band_gap_eV": 0.0, "states_at_fermi_level_per_eV_per_atom": 0.13, "unenhanced_sommerfeld_coefficient_mJ_per_K2_per_mol_of_atoms": 0.3, "density_g_per_cm3": 4.61, "volume_Å3_per_atom": 8.4, "magnetic_order": "none", "formation_energy_with_spin_orbit_eV_per_atom": -0.091, "band_gap_with_spin_orbit_eV": 0.0, "states_at_fermi_level_with_spin_orbit_per_eV_per_atom": 0.13, "dimensions_of_bonding": 3, "is_polar": false, "nearest_neighbours_Å": {"Be–Be": 2.09, "Pt–Be": 2.52}, "neighbours": {"Pt": "20 Be (4 at 2.52, 8 at 2.64 and 8 at 2.76 Å)", "Be1": "10 Be (2 at 2.09, 4 at 2.10 and 4 at 2.21 Å) and 2 Pt at 2.76 Å [icosahedron]", "Be2": "13 Be (9 at 2.19 to 2.28 and 4 at 2.60 Å) and 1 Pt at 2.52 Å", "Be3": "10 Be at 2.10 to 2.29 Å and 2 Pt at 2.64 Å [distorted icosahedron]"}, "lowest_mixture_of_other_formulas": [{"formula": "Be", "share_of_atoms": 0.538}, {"formula": "PtBe5", "space_group": "F-43m", "share_of_atoms": 0.462, "formation_energy_eV_per_atom": -0.484, "structure_is_from": "the Materials Project"}], "energy_above_that_mixture_meV_per_atom": 130}, "measured": ["Measured: density 4.521 g/cm³ (X-ray density)."], "notes_on_the_results": {"notes": ["The relaxed crystal is itself among the listed phases, one from the Materials Project, and the Materials Project or the COD lists a sample in its space group.", "No moments survive from a start with parallel spins."]}, "run_times": {"relaxation_and_ground_state": ["r²SCAN single point, 4 runs (13 atoms): from 6 s (320 k-points, light settings) to 11 s (864 k-points) on 4 vCPUs (AMD EPYC), summing to 35 s.", "r²SCAN relaxation (13 atoms, 360 k-points, 5 steps): 5 s on 16 vCPUs (AMD EPYC).", "r²SCAN single point with band energies (13 atoms, 384 k-points, bands at 195 k-points): 6 s on 16 vCPUs (AMD EPYC).", "r²SCAN single point with density of states (13 atoms, 192 k-points, 1,536-point k-mesh for the density of states): 9 s on 4 vCPUs (AMD EPYC).", "r²SCAN+SOC single point with density of states (13 atoms, 192 k-points, 1,536-point k-mesh for the density of states): 10 s on 16 vCPUs (AMD EPYC).", "Together these used 8.5 vCPU-minutes."]}}